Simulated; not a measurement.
{"formula": "Na3Ce2YS6", "space_group": "C2/m", "property": "Bader charges", "method": {"name": "r²SCAN, with Bader's analysis of the density", "program": "our DFT code", "known_error": "In our tests on over 100 crystals, our DFT code's and VASP's mean charges of an element differed by 0.01 e in the median, and by about 0.3 e at most, in perchlorates, where our DFT code's match a calculation with all the electrons."}, "notes": ["A Bader charge is not an oxidation state: in a salt it's usually smaller, and in an alloy it also counts how the atoms share the space.", "Our own script averages the atoms' charges, and gives any maximum of the density on a bond between two like atoms of a non-metal or metalloid to those atoms.", "The remaining notes are on the crystal's structure and ground state.", "r²SCAN leaves the 4f electron of trivalent Ce at the Fermi level, which can make an insulator a metal. A partly filled 4f shell has several states in r²SCAN, and a calculation can end in one that is up to 0.1 eV per atom above the lowest.", "Beside the open 4f shell of trivalent Ce, Eu or Yb, the gap in r²SCAN usually opens at the 4f levels, and was 4 to 8 times too narrow in our tests on five oxides.", "r²SCAN can choose the wrong magnetic order, or give one to a crystal that really has none."], "caution": "The crystal's structure or ground state is in some doubt; see the notes after the results.", "values": {"mean_charges_e": {"Na": 0.87, "Ce": 1.88, "Y": 2.04, "S": -1.4}, "mean_basin_volumes_Å3": {"Na": 9.6, "Ce": 20.2, "Y": 14.6, "S": 34.4}}, "structure": {"cell": {"a": 7.11, "b": 12.321, "c": 7.033, "beta": 109.72}, "sites": [["Na", "2a", 0, 0, 0], ["Na", "4g", 0, 0.3337, 0], ["Ce", "4h", 0, 0.1666, 0.5], ["Y", "2d", 0, 0.5, 0.5], ["S", "4i", 0.2536, 0, 0.7314], ["S", "8j", 0.2396, 0.3381, 0.7332]], "relaxed_in": "r²SCAN", "starting_structure": "a calculated one from the Alexandria database"}, "ground_state": {"method": "r²SCAN", "program": "our DFT code", "energy_above_hull_meV_per_atom": 4, "magnetic_order": "ferromagnetic", "kind_of_order_is_decided_in_this_method": false}, "notes_on_the_results": {"notes": ["The remaining notes are on the crystal's structure and ground state.", "The magnetic order is undecided, since the lowest states are too close to rank with confidence.", "The gap depends on the order: in r²SCAN and on the same k-points, another state, with opposed spins and no net moment, has a gap that is 0.11 eV wider."]}, "run_times": {"this_property": ["Our DFT code, r²SCAN single point with Bader charges (12 atoms, 135 k-points, spin-polarised): 52 s on 16 vCPUs (Intel Xeon)."]}}